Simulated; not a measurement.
{"formula": "C18H54B2P2Si4", "space_group": "P-1", "property": "relaxed structure and formation energy", "method": {"name": "r²SCAN+rVV10", "program": "dft", "known_error": "On molecular and organic crystals with hydrogen in our tests, none with a Hubbard U, it put 14 formation energies 0.1 eV per atom below their measured enthalpies, and made volumes 5% too small, on average. Its competing phases and elements may have used any of our builds. Put on one zero, their energies agreed within 0.13 meV per atom in nine of ten, but about one magnetic run in fifty ended in another state."}, "notes": ["The hull is built from a list of measured and predicted phases of these elements, in the same method. Most of those were relaxed by a learned potential and then loosely by DFT, which in a few left the potential's cell as it was.", "The formation energy leaves out zero-point energy, which matters with so much hydrogen.", "The cohesive energy is relative to free atoms, and not to free molecules.", "An organic compound can lie far above the hull and still keep, since its bonds change only over high barriers.", "The groups are judged by their atoms' distances, and leave out bonds to metals.", "A label such as Si1 counts that element's sites, in the structure's order.", "Our list of phases has no other structure of this formula, so none was compared.", "In a crystal of molecules, the gap in r²SCAN+rVV10 was typically 35 to 45% narrower than by G₀W₀ in our tests."], "structure": {"cell": {"a": 6.477, "b": 8.566, "c": 12.975, "alpha": 82.28, "beta": 84.52, "gamma": 78.19}, "sites": [["Si", "2i", 0.1241, 0.4683, 0.1639], ["Si", "2i", 0.2855, 0.0853, 0.2003], ["B", "2i", 0.3857, 0.752, 0.6426], ["C", "2i", 0.0214, 0.4257, 0.0411], ["C", "2i", 0.0775, 0.0231, 0.1335], ["C", "2i", 0.083, 0.3727, 0.7785], ["C", "2i", 0.171, 0.2784, 0.2609], ["C", "2i", 0.1989, 0.1733, 0.4818], ["C", "2i", 0.2327, 0.4934, 0.4118], ["C", "2i", 0.3738, 0.5469, 0.1275], ["C", "2i", 0.3691, 0.9106, 0.301], ["C", "2i", 0.483, 0.8842, 0.8926], ["P", "2i", 0.3117, 0.2928, 0.3729], ["H", "2i", 0.0158, 0.2968, 0.7351], ["H", "2i", 0.0572, 0.9921, 0.8113], ["H", "2i", 0.0103, 0.2662, 0.2925], ["H", "2i", 0.0184, 0.1052, 0.0665], ["H", "2i", 0.0265, 0.2007, 0.4823], ["H", "2i", 0.0616, 0.5321, 0.4175], ["H", "2i", 0.1235, 0.6219, 0.9371], ["H", "2i", 0.1347, 0.3293, 0.0076], ["H", "2i", 0.143, 0.9064, 0.1062], ["H", "2i", 0.1682, 0.2932, 0.8404], ["H", "2i", 0.199, 0.4268, 0.7266], ["H", "2i", 0.2473, 0.2027, 0.554], ["H", "2i", 0.2547, 0.0452, 0.478], ["H", "2i", 0.2334, 0.8799, 0.3506], ["H", "2i", 0.2935, 0.4917, 0.4877], ["H", "2i", 0.3025, 0.5793, 0.357], ["H", "2i", 0.3426, 0.6552, 0.0718], ["H", "2i", 0.3164, 0.8873, 0.6629], ["H", "2i", 0.3344, 0.7297, 0.5587], ["H", "2i", 0.3409, 0.652, 0.7121], ["H", "2i", 0.3761, 0.8273, 0.857], ["H", "2i", 0.4394, 0.5778, 0.1947], ["H", "2i", 0.3934, 0.9988, 0.9148], ["H", "2i", 0.44, 0.8071, 0.2597], ["H", "2i", 0.4673, 0.1912, 0.0358], ["H", "2i", 0.496, 0.4593, 0.0914], ["H", "2i", 0.4861, 0.9291, 0.3507]], "relaxed_in": "r²SCAN+rVV10", "before_relaxation": {"source": "a measured one from the Crystallography Open Database", "space_group": "P-1", "cell": {"a": 6.611, "b": 8.716, "c": 13.399, "alpha": 81.71, "beta": 86.35, "gamma": 77.55}, "sites": [["Si", "2i", 0.121, 0.4704, 0.1605], ["Si", "2i", 0.2893, 0.0933, 0.2006], ["B", "2i", 0.3923, 0.7415, 0.6411], ["C", "2i", 0.0227, 0.4268, 0.0412], ["C", "2i", 0.0848, 0.0315, 0.1362], ["C", "2i", 0.0889, 0.3752, 0.7896], ["C", "2i", 0.1746, 0.2833, 0.2567], ["C", "2i", 0.2088, 0.1781, 0.4722], ["C", "2i", 0.2221, 0.4966, 0.4044], ["C", "2i", 0.3595, 0.5514, 0.1284], ["C", "2i", 0.3815, 0.9207, 0.2983], ["C", "2i", 0.4895, 0.8791, 0.8887], ["P", "2i", 0.3104, 0.2998, 0.3678], ["H", "2i", 0.0296, 0.3197, 0.744], ["H", "2i", 0.0324, 0.9782, 0.8165], ["H", "2i", 0.0341, 0.2694, 0.2835], ["H", "2i", 0.0376, 0.1111, 0.0784], ["H", "2i", 0.0571, 0.2014, 0.4711], ["H", "2i", 0.0703, 0.5236, 0.4066], ["H", "2i", 0.1061, 0.6137, 0.9424], ["H", "2i", 0.1268, 0.3421, 0.0138], ["H", "2i", 0.1414, 0.929, 0.1126], ["H", "2i", 0.1519, 0.2991, 0.846], ["H", "2i", 0.195, 0.4263, 0.7528], ["H", "2i", 0.2523, 0.2012, 0.536], ["H", "2i", 0.2622, 0.0659, 0.4657], ["H", "2i", 0.2646, 0.8995, 0.3429], ["H", "2i", 0.273, 0.4985, 0.4713], ["H", "2i", 0.2755, 0.574, 0.3551], ["H", "2i", 0.3271, 0.6476, 0.0795], ["H", "2i", 0.332, 0.855, 0.6572], ["H", "2i", 0.346, 0.73, 0.568], ["H", "2i", 0.351, 0.654, 0.6998], ["H", "2i", 0.394, 0.831, 0.8566], ["H", "2i", 0.4107, 0.5771, 0.1898], ["H", "2i", 0.4164, 0.9822, 0.9067], ["H", "2i", 0.4409, 0.8271, 0.2652], ["H", "2i", 0.458, 0.1905, 0.0502], ["H", "2i", 0.4662, 0.4722, 0.0992], ["H", "2i", 0.4874, 0.9448, 0.338]]}}, "values": {"formation_energy_eV_per_atom": -0.21, "energy_above_hull_meV_per_atom": 65, "cohesive_energy_eV_per_atom": 4.01, "band_gap_eV": 5.77, "gap_is_direct": false, "least_direct_gap_eV": 5.8, "density_g_per_cm3": 1.11, "volume_Å3_per_atom": 8.71, "magnetic_order": "none", "covalent_groups_of_non_metals_per_formula_unit": {"C18H54B2P2Si4": 1}, "dimensions_of_bonding": 0, "is_polar": false, "nearest_neighbours_Å": {"C–H": 1.09, "B–H": 1.21, "C–P": 1.81, "Si–C": 1.87}, "neighbours": {"Si1 and Si2": "4 C at 1.87 to 1.91 Å [SiC₄ tetrahedron, angles 104 to 112°]", "B": "3 H (2 at 1.21 and 1 at 1.22 Å) and 1 P at 1.91 Å", "C1": "2 H at 1.09 and 1.10 Å (106° apart), 1 C at 1.54 Å and 1 Si at 1.89 Å (C–C–Si 113°)", "C2, C3, C7, C8 and C9": "3 H at 1.09 Å and 1 Si at 1.87 to 1.88 Å", "C4": "1 H at 1.10 Å, 1 P at 1.82 Å and 2 Si at 1.91 Å", "C5 and C6": "3 H at 1.09 Å and 1 P at 1.81 to 1.82 Å", "P": "3 C (1 at 1.81 and 2 at 1.82 Å) and 1 B at 1.91 Å", "H1, H2, H3, H4, H5, H6, H7, H8, H9, H10, H11, H12, H13, H14, H15, H16, H17, H21, H22, H23, H24, H25, H26 and H27": "1 C at 1.09 to 1.10 Å", "H18, H19 and H20": "1 B at 1.21 to 1.22 Å"}, "shortest_distances_of_other_pairs_Å": {"Si–Si": 3.22}, "lowest_mixture_of_other_formulas": [{"formula": "CH4", "space_group": "I-43m", "share_of_atoms": 0.844, "formation_energy_eV_per_atom": -0.258, "structure_is_from": "the Materials Project"}, {"formula": "SiC", "space_group": "P6_3mc", "share_of_atoms": 0.1, "formation_energy_eV_per_atom": -0.324, "structure_is_from": "the Materials Project"}, {"formula": "BP", "space_group": "F-43m", "share_of_atoms": 0.05, "formation_energy_eV_per_atom": -0.495, "structure_is_from": "the Materials Project"}, {"formula": "C", "share_of_atoms": 0.006}], "energy_above_that_mixture_meV_per_atom": 65}, "measured": ["Measured at 150 K: a = 6.611 Å, b = 8.716 Å, c = 13.399 Å, α = 81.71°, β = 86.35° and γ = 77.55° (Izod et al., Dalton Transactions, 2009; COD 7001125). The relaxed volume is 6.6% smaller. In the measured cell, the relaxed fractional coordinates put every atom but H within 0.17 Å of its measured place, and every H within 0.35 Å. A measured place of H is often rough, above all where it was found with X-rays, which hardly see H and put it too near the atom that it is bonded to."], "notes_on_the_results": {"notes": ["DFT reaches this structure both by itself and after a learned potential has taken the relaxation's first steps. No distortion of lower symmetry was looked for, except any that an order of spins or orbitals brings, so the crystal may be unstable against one.", "Its volume ends 7% smaller than in the measured structure from which it began. The calculation leaves out thermal and zero-point expansion.", "Through its 4 C, each Si shares corners with 1 Si (Si–C–Si 115°) and 1 P. Through its 3 C, P shares corners with 2 Si. That count leaves out B.", "The strongest bonds, judged by their lengths, form separate Si₄B₂C₁₈P₂H₅₄ groups, and the shortest contact between those is H–H at 2.24 Å. Between atoms other than H it is C–C at 3.59 Å.", "The formation energy is relative to diamond Si, α-rhombohedral B, graphite, black P (measured enthalpies usually start from red P or else from white P, which lies higher) and H₂ molecules.", "No moments survive from a start with parallel spins.", "The band gap is indirect, from the zone-boundary point k = (0, 0, 0.5) to Γ. At their nearest, the two edges' k-points lie 0.24 Å⁻¹ apart. The least direct gap lies at Γ. Here k is in the reciprocal axes of the conventional cell."]}, "run_times": {"relaxation_and_ground_state": ["The learned potential PET-MAD, first guess at the structure, which DFT may not use (80 atoms): 57 s on 4 vCPUs (AMD EPYC).", "r²SCAN+rVV10 single point, 2 runs (80 atoms, 18 k-points, spin-polarised): 11 to 34 s each on 16 vCPUs.", "r²SCAN+rVV10 relaxation, 3 runs (80 atoms): from 14 s (12 k-points, 9 steps) to 56 s (18 k-points, 10 steps) on 16 vCPUs, summing to 91 s.", "r²SCAN+rVV10 single point with band energies, 3 runs (80 atoms, 18 k-points): from 9 s (bands at 15 k-points) to 16 s (bands at 71 k-points) on 16 vCPUs (AMD EPYC), summing to 37 s.", "Together these used 50 vCPU-minutes."]}}